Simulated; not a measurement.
{"step": "Co(EtCp)2* → Co(EtCp)* + (EtCp)*", "abbreviations": {"EtCp": "ethylcyclopentadienyl, C7H9"}, "face": "CoSi₂(110)", "about": "Part of a network of reactions for the thermal atomic layer deposition of CoSi2 on itself. The slab was cut from the crystal at rev-vdW-DF2's lattice (a = 5.349 Å), and is 7.6 Å thick, with its lowest 60% of atoms held and Co and Si outermost. In rev-vdW-DF2 its surface energy is 16% above that of the lowest face that was tried, (111), at chemical potentials midway between those of the film's equilibria with its two neighbouring solids. In rev-vdW-DF2's tests of this slab with Cl, CO and an adatom, a finer k-mesh than the energies' moved an energy of adsorption by up to 0.03 eV (1.8%), a wider cell (where the site was the same) by 0.02 eV (1.3%), and more held layers by 0.03 eV (1.8%), where the percentages are of those energies' mean size.", "method": "Plane-wave PAW DFT in our DFT code. rev-vdW-DF2 made the structures and vibrations, from starts that learned potentials proposed, and r²SCAN+rVV10, optB88-vdW and RPBE are single points on those structures. optB88-vdW is close kin to rev-vdW-DF2, so their agreement shows little, and RPBE has no dispersion, so it binds large fragments too weakly. A star marks what is adsorbed. Each fragment is alone in its cell on a clean face, where a film that grows is crowded and rough. Energies are electronic, with no zero-point energy unless they say so. The slab is Co40Si80, with its lowest 72 atoms held, in a cell of 1.62 nm² by 27.5 Å, with a dipole correction. Its k-mesh is 2×2 shifted for structures and 2×2 shifted for energies, which are extrapolated from a Gaussian smearing of 0.2 eV. Each energy had a search for lower electronic states. rev-vdW-DF2's also tested for a magnet, and the other methods have spin only where it found one. Wavenumbers are with the slab held still, so by the reduced mass the stretch of a bond to one of its atoms is too low, by up to about half where that atom is much the lighter. Reactants and products are each at their lowest found, and apart, from runs that aren't among those timed here. For a metal complex that any cycle doses, a whole silane, H2, O2, O3 and N2O, that is only among the forms in which it lands from the gas. Free molecules and solids were relaxed in rev-vdW-DF2 too, in cells and meshes of their own, and each method has one cutoff for them and the slab. Atoms count as bonded within 1.22 times the sum of their covalent radii plus 0.1 Å, and hollows of different stacking aren't told apart.", "search": "The learned potential PET-MAD began 32 scans, and refined the lowest, which it also tried at 24 other places. Another learned potential climbed from 32 copies of the lowest tops. DFT tried 3 of the lowest paths, and a lower one may exist. Moves between sites and conformers are taken to be faster than the step. One calculator jumped between all these structures, which is the likely cause of any warning on its trajectory's energy.", "known_errors": ["Against 15 barriers of small molecules on Ru, Rh, Ir and NiAl, derived from measurements (three are those of functionals that match molecular beams, one of them RPBE), the mean absolute error was 0.41 eV (46% of the mean size) in rev-vdW-DF2, 0.50 (55%) in r²SCAN+rVV10, 0.35 (39%) in optB88-vdW and 0.16 (18%) in RPBE. On average rev-vdW-DF2 put the 7 from the gas 0.56 eV (77%) too low, the 5 splittings on the surface 0.29 eV (31%) too low and the 3 recombinations 0.28 eV (22%) too high. In rev-vdW-DF2, 29 differences between them of over 0.2 eV (0.87 on average) were 58% off, and 86% had the right sign. So rev-vdW-DF2 missed our pass mark (0.2 eV and 25%, with differences under 50% off and 85% right in sign). RPBE met it. Trends between faces are barely tested. No measured case had a halogen, a precursor or a large ligand, or was on Mo or a silicide.", "In all 26 whole reactions that were checked against tabulated enthalpies (of metal halides, carbonyls and RuO₄), all four methods put the way from the gaseous precursor to the film too far uphill, by a mean 1.6 to 1.9 eV a molecule (47% to 57% of the mean size). Their spread doesn't show this error, and how it's shared among the steps is unknown.", "A random 162 steps were searched again on PET-MAD alone, about three times as hard and from another seed. In rev-vdW-DF2 its top was over 0.1 eV lower (about 14% of a typical barrier) in 24, and that much higher in 11. Only 10 of the lower ones were converged saddles that lead to the products, and those were at most 0.5 eV lower.", "As a test of the program alone, VASP made r²SCAN+rVV10 single points on the same structures for 1099 steps of smaller fragments without spin. Its barriers differed from our DFT code's by a mean 0.004 eV (0.6% of their mean size), and by at most 0.03."], "outcome": "The top is a saddle that was converged on DFT's forces, with a negative curvature along its mode. DFT relaxations from its two sides gave the structures before and after it. Those could stop at 0.05 eV/Å, so either may be a shelf and no true minimum. It's the highest point of a path of several stages, not all of which DFT followed. The reactants are still whole on both sides of this saddle, so it only changes how they're bound. ", "top_above_the_reactants_eV": {"r²SCAN+rVV10": 1.61, "optB88-vdW": 1.94, "RPBE": 2.34}, "top_above_the_free_molecule_eV": {"r²SCAN+rVV10": -0.14, "optB88-vdW": 0.06, "RPBE": 1.87, "signs": "differ"}, "reaction_energy_eV": {"rev-vdW-DF2": -1.57, "r²SCAN+rVV10": -1.85, "optB88-vdW": -1.4, "RPBE": -0.97, "range": "0.88 eV, 61% of their mean size (0.45 eV without RPBE)", "signs": "agree"}, "rates": {"about": "By transition-state theory, at kT/h over the highest in free energy of the top and the two sides, with no tunnelling, diffusion or count of equivalent paths. Where two fragments meet, a constant is per site, and is to be multiplied by both coverages. The adsorbate's atoms vibrate harmonically on a rigid slab, with imaginary modes and those under 50 cm⁻¹ raised to that, which understates the entropy of what is loosely bound.", "°C": [200, 300, 400], "forward": {"rev-vdW-DF2_prefactor_over_the_top_at_300_°C_per_s": "4.4e+12", "log10_rate_constant_per_s": {"rev-vdW-DF2": [-6.1, -2.8, -0.4], "r²SCAN+rVV10": [-2.8, -0.1, 1.9], "optB88-vdW": [-6.4, -3.0, -0.6], "RPBE": [-10.6, -6.5, -3.6], "range": [7.8, 6.4, 5.5], "range_without_RPBE": [3.6, 2.9, 2.5]}}, "backward": {"rev-vdW-DF2_zero_point_change_to_the_top_eV": -0.08, "rev-vdW-DF2_prefactor_over_the_top_at_300_°C_per_s": "1.2e+13", "log10_rate_constant_per_s": {"rev-vdW-DF2": [-23.2, -16.9, -12.4], "r²SCAN+rVV10": [-23.0, -16.6, -12.2], "optB88-vdW": [-21.7, -15.6, -11.3], "RPBE": [-21.3, -15.3, -11.0], "range": [1.9, 1.6, 1.4], "range_without_RPBE": [1.5, 1.3, 1.1]}}, "from_the_gas": {"about": "Of an ideal gas that is trapped at every collision, and then either leaves or takes this step, on 15 sites a nm².", "collisions_per_site_and_s_at_10_Pa": [5200.0, 4700.0, 4300.0], "log10_chance_per_collision": {"rev-vdW-DF2": [-7.7, -7.4, -7.1], "r²SCAN+rVV10": [-4.5, -4.7, -4.9], "optB88-vdW": [-6.6, -6.4, -6.3], "RPBE": [-25.9, -22.4, -19.9], "range": [21.4, 17.7, 15.0], "range_without_RPBE": [3.2, 2.7, 2.2]}}}, "in_rev-vdW-DF2": {"apart": {"Co(EtCp)2*": "no bond to the slab", "Co(EtCp)*": "Co to 2 Co and 2 Si", "(EtCp)*": "C to 1 Co and 1 Si (×2); C to 1 Co"}, "along_the_path": {"before": {"eV_against_the_top_on_the_structures_mesh": -1.8, "parting_Co1–C32_Å": 2.05, "bonded": "no bond to the slab"}, "top": {"eV_against_the_top_on_the_structures_mesh": 0.0, "parting_Co1–C32_Å": 2.06, "bonded": "C to 1 Si; C to 1 Co and 1 Si; C to 1 Co"}, "after": {"eV_against_the_top_on_the_structures_mesh": -1.78, "parting_Co1–C32_Å": 2.15, "bonded": "Co to 2 Si; C to 1 Si; C to 1 Co and 1 Si; C to 1 Co"}}, "at_the_top": {"bonds_to_the_slab_Å": {"C12–Si(s)": [2.02], "C14–Co(s)": [2.22], "C14–Si(s)": [2.42], "C16–Co(s)": [2.13]}, "own_bonds_Å": {"C2–C6": 1.53, "C6–C9": 1.5, "C9–C10": 1.37, "C10–C12": 1.47, "Co1–C14": 2.24, "C12–C14": 1.49, "Co1–C16": 2.02, "C9–C16": 1.47, "C14–C16": 1.46, "C18–C22": 1.53, "Co1–C25": 2.08, "C22–C25": 1.5, "Co1–C26": 2.1, "C25–C26": 1.43, "Co1–C28": 2.08, "C26–C28": 1.43, "Co1–C30": 2.06, "C28–C30": 1.43, "Co1–C32": 2.06, "C25–C32": 1.44, "C30–C32": 1.43}, "bader_charge_e": -0.45, "bader_charges_e": {"Co1": 0.63, "C2": 0.03, "C6": 0.06, "C9": -0.03, "C10": -0.05, "C12": -0.47, "C14": -0.28, "C16": -0.29, "C18": 0.03, "C22": 0.06, "C25": -0.09, "C26": -0.12, "C28": -0.12, "C30": -0.11, "C32": -0.13}, "work_function_eV": {"clean": 5.1, "with_it": 4.3}, "d_band_centre_of_the_bonded_atoms_when_clean_eV": -1.15, "moment_of_the_cell_μB": 1.55, "largest_move_of_a_slab_atom_Å": 0.22, "wavenumbers_cm-1": "62i 34 54 60 62 67 73 74 86 96 120 132 164 195 214 245 262 272 308 315 342 356 384 413 447 520 550 563 579 618 633 665 693 754 758 767 773 790 795 798 821 845 862 878 883 908 954 965 966 1006 1019 1027 1031 1033 1048 1049 1056 1135 1179 1191 1209 1229 1245 1247 1270 1286 1297 1324 1331 1342 1361 1364 1384 1412 1414 1434 1441 1445 1449 1455 1512 2775 2871 2900 2935 2938 2944 2961 2985 2996 3000 3010 3011 3013 3104 3112 3121 3127 3140", "structure_Å": "Co1 0.00 0.00 3.40; C2 3.48 -1.29 4.22; H3 2.67 -1.17 4.95; H4 4.33 -1.75 4.72; H5 3.13 -2.00 3.45; C6 3.88 0.05 3.59; H7 4.65 -0.14 2.82; H8 4.35 0.70 4.35; C9 2.76 0.80 2.95; C10 2.66 2.16 2.80; H11 3.39 2.88 3.17; C12 1.51 2.52 1.97; H13 0.93 3.42 2.21; C14 0.80 1.24 1.71; H15 -0.26 1.23 1.42; C16 1.64 0.17 2.23; H17 1.34 -0.91 2.35; C18 0.29 -3.60 3.93; H19 0.77 -3.41 4.90; H20 0.93 -3.19 3.14; H21 0.25 -4.69 3.78; C22 -1.12 -3.01 3.86; H23 -1.77 -3.52 4.59; H24 -1.56 -3.20 2.87; C25 -1.20 -1.53 4.14; C26 -2.01 -0.60 3.41; H27 -2.63 -0.84 2.55; C28 -1.86 0.69 4.01; H29 -2.32 1.61 3.66; C30 -0.98 0.56 5.13; H31 -0.65 1.36 5.78; C32 -0.57 -0.81 5.21; H33 0.11 -1.23 5.95; Si(s) 1.97 2.47 0.00; Co(s) 1.78 0.07 0.10"}}, "notes": ["Co(EtCp)2* is taken as it lands from the gas, with no full bond from its Co to the slab. A form with one may be much lower, and may be the one in which it lands on another face.", "Whatever has over nine atoms other than H is in a wider cell than the rest. Each energy is taken against its own cell's clean slab."], "run_times": ["a search for a fragment's poses with the learned potential PET-MAD (153 atoms): 2,280 s on 16 vCPUs (Intel Xeon).", "a search for a step's saddles with the learned potential PET-MAD (153 atoms): 6,088 s on 16 vCPUs (AMD EPYC).", "rev-vdW-DF2 search for a saddle and its ends in our DFT code, with the learned potential PET-MAD choosing the steps, 2 runs (153 atoms): 759 to 17,684 s each on 16 vCPUs (AMD EPYC).", "rev-vdW-DF2 relaxation of a slab in our DFT code (120 atoms): 55 s on 16 vCPUs (AMD EPYC).", "rev-vdW-DF2 single point on a slab in our DFT code, with a search for lower electronic states, 3 runs (120 to 153 atoms): 70 to 1,207 s each on 16 vCPUs (AMD EPYC, Intel Xeon).", "r²SCAN+rVV10 single point on a slab in our DFT code, with a search for lower electronic states, 2 runs (120 to 153 atoms): 239 to 1,635 s each on 16 vCPUs (AMD EPYC, Intel Xeon).", "optB88-vdW single point on a slab in our DFT code, with a search for lower electronic states, 2 runs (120 to 153 atoms): 33 to 665 s each on 16 vCPUs (AMD EPYC, Intel Xeon).", "RPBE single point on a slab in our DFT code, with a search for lower electronic states, 2 runs (120 to 153 atoms): 49 to 486 s each on 16 vCPUs (AMD EPYC, Intel Xeon).", "searches for saddles and their ends with a learned potential, and not DFT (153 atoms): 34 s on one shared H100.", "rev-vdW-DF2 force constants of an adsorbate by finite differences in our DFT code, 6 runs (153 atoms): 1,328 to 4,981 s each on 16 vCPUs (AMD EPYC, Intel Xeon)."]}